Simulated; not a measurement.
{"formula": "Mg11Mn2O13", "space_group": "Immm", "property": "refractive index and optical absorption", "method": {"name": "r²SCAN+U by independent particles, moved to HSE06's gap, without excitons, local fields, phonons or spin–orbit coupling", "program": "dft", "known_error": "We have no test on magnets, and in our tests on 54 other crystals with direct gaps over 1.2 eV, it missed the refractive index measured below the gap by 3% on average."}, "notes": ["In a magnet one shift for all transitions is crude, and those within an ion's own shell, which colour many such crystals, are missing.", "The onsets share the error of HSE06's gap. We have no test on such salts of divalent manganese, and in our tests on ten ionic halides without moments, to which it gave 4 to 6 eV, HSE06 was 1.1 to 2.6 eV narrower than the measured band gap.", "The remaining notes are on the crystal's structure and ground state.", "In our tests on oxides of divalent Mn or Ni, the gap in r²SCAN with a U was mostly too narrow, by up to 1.8 eV.", "r²SCAN+U can choose the wrong magnetic order, or give one to a crystal that really has none."], "values": {"refractive_index_at_long_wavelengths": 1.76, "electronic_permittivity": 3.08, "refractive_index_at_589_nm": 1.78, "refractive_index_at_589_nm_by_polarisation": {"along a": 1.77, "along b": 1.79, "along c": 1.77}, "birefringence_at_long_wavelengths": 0.014, "birefringence_at_589_nm": 0.016, "abbe_number": 52, "onset_of_direct_absorption_at_1_per_μm_eV": 5.22, "onset_above_band_gap_eV": 1.09, "onset_of_direct_absorption_at_10_per_μm_eV": 6.49, "direct_absorption_at_589_nm_per_μm": 0, "efficiency_of_an_ideal_solar_cell_0.5_μm_thick_by_direct_absorption_percent": 0.0}, "structure": {"cell": {"a": 2.995, "b": 4.248, "c": 39.133}, "sites": [["Mg", "2a", 0, 0, 0], ["Mg", "4i", 0, 0, 0.0755], ["Mg", "4i", 0, 0, 0.2314], ["Mg", "4i", 0, 0, 0.3072], ["Mg", "4i", 0, 0, 0.3861], ["Mg", "4i", 0, 0, 0.4621], ["Mn", "4i", 0, 0, 0.1534], ["O", "2d", 0.5, 0, 0.5], ["O", "4j", 0.5, 0, 0.0377], ["O", "4j", 0.5, 0, 0.1123], ["O", "4j", 0.5, 0, 0.1946], ["O", "4j", 0.5, 0, 0.2695], ["O", "4j", 0.5, 0, 0.3467], ["O", "4j", 0.5, 0, 0.4239]], "relaxed_in": "r²SCAN+U (U = 1.7 eV on Mn)", "starting_structure": "a calculated one from the Materials Project"}, "ground_state": {"method": "r²SCAN+U", "program": "dft", "energy_above_hull_meV_per_atom": 13, "magnetic_order": "antiferromagnetic"}, "notes_on_the_results": {"notes": ["Every transition is moved up by 0.82 eV, which makes the least direct gap 4.31 eV, as in HSE06. The band gap in HSE06 is 4.13 eV, and without phonons nothing is absorbed between the two.", "The transition across r²SCAN+U's least direct gap is forbidden or nearly so: its Kane energy 2|p|²/m is under 0.01 eV. The first transition at that point whose mean Kane energy is 1 eV or more lies 1.79 eV higher.", "Direct absorption that is under 1 per μm, but can still matter in a thick piece, begins at the least direct gap of 4.31 eV.", "Some polarisation reaches 1 per μm at 5.09 eV, and at 5.31 eV all of them do, a spread of 0.22 eV. By axis, it is first reached at 5.25 eV along a, 5.09 eV along b and 5.31 eV along c.", "Up to 11 eV, the mean ε₂, smoothed, has peaks of 0.40 at 5.6 eV, 1.7 at 7.3 eV and 2.4 at 8.7 eV."]}, "run_times": {"this_property": ["HSE06 single point with band energies (52 atoms, 20 k-points, bands at 6 k-points, spin-polarised): 2.4 min on 32 vCPUs (AMD EPYC).", "r²SCAN+U single point with independent-particle optics, 2 runs (52 atoms, 108 k-points, spin-polarised): 2.1 min (1 k-point for the optics, 92 empty bands) and 97 min (143 empty bands) on 16 vCPUs (AMD EPYC).", "Together these used 28 vCPU-hours."]}}